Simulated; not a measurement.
{"formula": "NiPt5Te12", "space_group": "C2/m", "property": "magnetic ground state among collinear orders", "method": {"name": "r²SCAN+rVV10", "program": "dft", "known_error": "On metals of V to Ni other than oxides and halides in our tests, it told rightly whether a magnet has a net moment or is an antiferromagnet in 82 of 96, made strong magnets' net moments 14% too large on average, and gave moments to 13 of 22 that have no magnetic order. Its competing phases and elements may have used any of our builds. Put on one zero, their energies agreed within 0.13 meV per atom in nine of ten, but about one magnetic run in fifty ended in another state."}, "notes": ["The moments are spins alone, and a site's is that within a sphere whose radius is about 0.4 of its atom's shortest bond.", "The values with spin–orbit coupling rest on a further run, with no atom moved and the spins started along c. All the others leave it out.", "Plain r²SCAN's moments in the antiferromagnetic metals that we tested were about right where the measured ones are large, but 1 to 2 μB too high where those are about 2 μB or less. Plain r²SCAN also gives moments, small or large, to many metals that have no magnetic order."], "caution": "Some of these results are doubtful; see the notes after them.", "values": {"magnetic_order": "antiferromagnetic", "kind_of_order_is_decided_in_this_method": false, "net_moment_μB_per_formula_unit": 0.0, "site_moments_μB": {"Ni": [0.31, -0.31]}, "with_spin_orbit": {"sizes_of_spin_moments_μB": {"Ni": 0.41}}, "without_it_on_the_same_k_points": {"sizes_of_spin_moments_μB": {"Ni": 0.32}}, "list_of_orders": [{"order": "parallel spins", "energy_meV_per_magnetic_atom": 0}, {"order": "parallel spins with another filling of the orbitals", "energy_meV_per_magnetic_atom": 25}]}, "structure": {"cell": {"a": 6.877, "b": 11.907, "c": 11.574, "beta": 101.43}, "sites": [["Ni", "2a", 0, 0, 0], ["Pt", "2d", 0, 0.5, 0.5], ["Pt", "4g", 0, 0.3333, 0], ["Pt", "4h", 0, 0.1668, 0.5], ["Te", "4i", 0.1266, 0, 0.3782], ["Te", "4i", 0.2836, 0, 0.8806], ["Te", "8j", 0.1253, 0.3331, 0.3763], ["Te", "8j", 0.2016, 0.1619, 0.1195]], "relaxed_in": "r²SCAN+rVV10", "starting_structure": "a calculated one from the Alexandria database"}, "ground_state": {"method": "r²SCAN+rVV10", "program": "dft", "energy_above_hull_meV_per_atom": 15}, "notes_on_the_results": {"notes": ["By their coarse meshes of k-points, the list's energies can be several meV off.", "The magnetic order is undecided, since the lowest states are too close to rank with confidence. The values are for one of them. Spins are parallel out to 6.88 Å, and opposed in all of the Ni–Ni pairs at 11.57 Å and in none at 11.91 Å. The spins form alternating (001) layers, 11.3 Å apart. DFT often gives a metal weak moments that the real one lacks, so this one's may not be real.", "This is the lowest state found from seven collinear starts. The list's distances and energies, per Ni, are from rougher runs with fewer k-points, on the structure relaxed from parallel spins. With the two compared states relaxed and with the full k-points, this state lies 2.5 meV per Ni below the state without moments."]}}